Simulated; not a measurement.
{"formula": "NbBr5", "space_group": "P-1", "property": "relaxed structure and ground state", "method": {"name": "r²SCAN+D3", "program": "dft", "in_general": "The crystal is relaxed with density functional theory in a plane-wave PAW code, using r²SCAN+D3, with spin. That is r²SCAN, a meta-GGA functional, with the D3(BJ) correction for dispersion forces. DFT starts from a learned potential's guess (PET-MAD or PET-OMat) where that lies near the starting structure, and from the starting structure too where the guess goes far. A few collinear magnetic orders are tried wherever a moment survives, and the relaxation keeps the starting symmetry unless such an order lowers it. All this is at 0 K, for perfectly ordered crystals, without zero-point energy, spin–orbit coupling or a Hubbard U. D3 adds an attraction between pairs of atoms, whose strength goes by their elements and their numbers of neighbours. It is used with Becke–Johnson damping and without its three-body term. D4 has one, but its pair terms differ too, since they depend on charges and have other fitted numbers. In the binding between layers, chains or molecules, that difference outweighed the triples in about half of 38 crystals that we compared. For some elements the pairs' strength can change abruptly with the number of neighbours, which put steps of up to 75 meV per atom in the energies of their measured crystals as we scaled the cells. Such steps turned up with Cr, Mn, Fe, Co, Ni, Ge, Mo, Tc, Ru, Pd, In, Sn, W, Re, Tl and Pb, though seldom with some of them."}, "structure": {"cell": {"a": 6.524, "b": 7.106, "c": 9.663, "alpha": 108.93, "beta": 90.92, "gamma": 116.13}, "sites": [["Nb", "2i", 0.1067, 0.2218, 0.2231], ["Br", "2i", 0.0764, 0.8149, 0.5641], ["Br", "2i", 0.1229, 0.6172, 0.8518], ["Br", "2i", 0.2461, 0.186, 0.9551], ["Br", "2i", 0.3087, 0.0059, 0.2483], ["Br", "2i", 0.4531, 0.5834, 0.3334]], "relaxed_in": "r²SCAN+D3", "starting_structure": "a measured one from the Crystallography Open Database", "before_relaxation": {"space_group": "P-1", "cell": {"a": 6.461, "b": 7.031, "c": 9.584, "alpha": 108.84, "beta": 90.89, "gamma": 116.16}, "sites": [["Nb", "2i", 0.1066, 0.2225, 0.2237], ["Br", "2i", 0.0778, 0.815, 0.5637], ["Br", "2i", 0.1233, 0.6183, 0.8526], ["Br", "2i", 0.2479, 0.1873, 0.9552], ["Br", "2i", 0.3074, 0.0057, 0.2482], ["Br", "2i", 0.4542, 0.5844, 0.3336]]}}, "values": {"volume_Å3_per_atom": 31.14, "density_g_per_cm3": 4.38, "formation_energy_eV_per_atom": -1.001, "band_gap_eV": 1.78, "least_direct_gap_eV": 1.86, "magnetic_order": "none"}, "measured": ["Measured at 215 K: a = 6.461 Å, b = 7.031 Å, c = 9.584 Å, α = 108.84°, β = 90.89° and γ = 116.16° (Tragl and Meyer, Zeitschrift für Kristallographie - New Crystal Structures 222, 161, 2007; COD 8102968). The relaxed volume is 2.8% larger. In the measured cell, the relaxed fractional coordinates put every atom within 0.02 Å of its measured place."], "notes_on_the_results": {"notes": ["Relaxed NbBr₅: space group P-1, 12 atoms in the primitive cell, 31.14 Å³ per atom, 4.38 g/cm³", "Neighbours: Nb has 6 Br at 2.42 to 2.73 Å [NbBr₆ octahedron, uneven bonds, angles 79 to 102°]. Br1 has 1 Nb at 2.42 Å. Br2 has 1 Nb at 2.47 Å. Br3 has 2 Nb at 2.72 and 2.73 Å (101° apart). Br4 has 1 Nb at 2.48 Å. Br5 has 1 Nb at 2.42 Å.", "The strongest bonds, judged by their lengths, form separate Nb₂Br₁₀ groups, and the shortest contact between those is Br–Br at 3.72 Å.", "Formation energy: −1.001 eV per atom, from bcc Nb (space group Im-3m) and solid Br₂ (space group Cmce).", "Magnetism: no moments survive from a start with parallel spins.", "Band gap (r²SCAN+D3): 1.78 eV, indirect, from a point near k = (0.15, −0.16, 0.04) to a point near k = (0.28, 0.19, −0.35). The least direct gap is 1.86 eV, at a point near k = (0.18, −0.16, 0.06). Here k is in the reciprocal axes of the conventional cell."]}, "run_times": {"this_calculation": ["r²SCAN+D3 single point (12 atoms, 24 k-points, spin-polarised): 17 s on 4 vCPUs (AMD EPYC).", "r²SCAN+D3 relaxation, 2 runs (12 atoms): 9 s (24 k-points, 7 steps) and 23 s (120 k-points, 2 steps) on 16 vCPUs.", "r²SCAN+D3 single point with band energies, 3 runs (12 atoms, 32 k-points): from 4 s (bands at 31 k-points) to 21 s (bands at 132 k-points) on 16 vCPUs, summing to 33 s.", "s-dftd3, D3 dispersion energies at several volumes (12 atoms): 1 s on 4 vCPUs (Intel Xeon).", "Together these used 19 vCPU-minutes."]}}